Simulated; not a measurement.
{"material": "amorphous Si₇₃Al₂₇ oxynitride with 58% N", "family": "silicate glasses and oxynitrides", "design": {"base": "Si", "second": "Al", "second_percent": 27, "third": null, "third_percent": 0, "fourth": null, "fourth_percent": 0, "nitrogen": 58}, "nominal_atomic_percent": {"Al": 11.04, "N": 34.29, "O": 24.83, "Si": 29.85}, "method": "One cell of this glass, which learned potentials quenched from the melt and DFT then relaxed. One cell's values scatter about the glass's. Springs kept the hot anions from pairing. So fast a quench leaves more disorder than a real glass has, and the composition may really crystallise or unmix. VASP then calculated the cells in r²SCAN+rVV10 at one k-point, without spin. A learned potential proposes how the ions follow a strain or a field, and directions in which it slides are pinned. That can leave one cell's modulus a fifth too high. The moduli are Voigt's averages, an upper bound. Neighbours are counted within 1.32 times the cation's usual distance to its three nearest anions, and their means are over the cations. The mean bond length averages each kind of bond's median. The formation energy is from the elements' crystals and molecules, with no correction. The electrons' responses are plain r²SCAN's. The spectrum is of independent electrons on a finer mesh, with the empty bands raised by HSE06's shift. Tauc's line is fitted where α is 30,000 to 200,000 per cm, and no gap is given where it ends well below the cells' lowest transitions. The index is at 633 nm, from ε∞ in a finite field, with that spectrum's dispersion.", "check_against_measurements": {"summary": "Against measurements on dense films and bulk glasses of oxides and oxynitrides, this method's mean error, and its root-mean-square error in a change, were: density 1% low and 5% (45 cases); Young's modulus 18% low and 21% (29 cases); index 1% high and 3% (34 cases); dielectric constant κ 3% low and 37% (76 cases); Tauc gap 13% low and 23% (31 cases, and 1 with no value). Over amorphous materials of all sorts, they were 1% high and 2% for 50 bond lengths, and 1% high and 13% for 53 coordination numbers. No formation energy or thermal conductivity was compared.", "properties": {"density": {"bar": "met", "least_change_taken_as_resolved": "12%"}, "Young's modulus": {"bar": "missed, with an error in a change of 21% (23% among films), against a bar of 11% and 64% for predicting no change", "least_change_taken_as_resolved": "26%"}, "refractive index": {"bar": "missed, with an error in a change of 4.1% among films, against a bar of 3.5% and 19% for predicting no change", "least_change_taken_as_resolved": "7%"}, "dielectric constant κ": {"bar": "missed, with an error in a change of 37% (45% among films), against a bar of 15% and 90% for predicting no change", "least_change_taken_as_resolved": "45%"}, "Tauc gap": {"bar": "missed, with an error in a change of 23%, against a bar of 9% and 39% for predicting no change", "least_change_taken_as_resolved": "26%"}, "mean bond length": {"bar": "missed, with an error in a change of 2.7% among films, against a bar of 2% and 22% for predicting no change", "least_change_taken_as_resolved": "4%"}, "mean coordination number": {"bar": "missed, with an error in a change of 13% (15% among films), against a bar of 10% and 69% for predicting no change", "least_change_taken_as_resolved": "17%"}}}, "atoms_in_the_cell": {"Al": 11, "N": 33, "O": 25, "Si": 29}, "density_g_per_cm3": 2.907, "youngs_modulus_gpa": 184.709, "mean_coordination": 3.975, "mean_bond_length_angstrom": 1.737, "formation_energy_ev_per_atom": -1.86, "static_dielectric_constant": 7.332, "refractive_index": 1.847, "tauc_gap_ev": 4.952, "bulk_modulus_gpa": 128.626, "shear_modulus_gpa": 73.258, "electronic_dielectric_constant": 3.335, "hse06_gap_between_levels_at_gamma_ev": 4.645, "failures": [], "structure_from_the_learned_potential": {"cubic_cell_side_angstrom": 10.418, "positions_angstrom": {"Al": [[3.183, 7.998, 7.48], [2.194, 3.987, 0.441], [10.417, 5.676, 5.614], [2.416, 7.269, 4.343], [3.769, 9.173, 10.07], [0.468, 5.622, 2.82], [6.619, 7.43, 9.672], [3.633, 1.464, 1.858], [8.314, 2.166, 3.048], [2.158, 9.097, 1.743], [8.416, 3.482, 5.99]], "N": [[8.57, 8.721, 3.078], [5.504, 8.757, 9.757], [9.87, 2.262, 5.856], [2.466, 5.027, 9.323], [1.559, 7.459, 8.023], [2.171, 7.981, 0.245], [3.841, 10.015, 1.363], [9.56, 5.615, 1.572], [3.264, 7.789, 2.67], [1.343, 5.046, 6.717], [10.281, 6.144, 9.22], [8.332, 4.555, 9.677], [6.192, 8.524, 2.572], [1.975, 5.383, 1.77], [4.653, 9.893, 4.093], [10.114, 1.901, 3.269], [1.989, 3.042, 4.892], [7.345, 6.828, 8.107], [2.993, 8.296, 5.701], [0.656, 9.507, 2.55], [6.885, 4.513, 1.621], [2.3, 1.141, 3.058], [9.207, 1.214, 9.483], [3.102, 0.787, 5.976], [7.717, 3.469, 4.189], [3.696, 9.753, 8.222], [3.632, 2.766, 0.617], [7.019, 0.796, 3.082], [8.941, 5.159, 6.646], [0.421, 3.565, 0.079], [6.45, 2.249, 10.18], [0.465, 7.108, 4.159], [6.72, 0.298, 8.298]], "O": [[5.684, 8.622, 6.931], [3.132, 5.77, 4.676], [10.198, 10.299, 7.321], [7.36, 2.699, 7.134], [7.578, 10.214, 0.646], [3.975, 4.022, 6.306], [4.504, 1.985, 3.657], [0.6, 1.084, 0.948], [5.081, 4.312, 9.263], [5.571, 6.093, 6.005], [1.616, 0.592, 8.913], [8.592, 2.59, 1.197], [2.153, 2.567, 7.567], [10.241, 9.85, 4.931], [4.252, 6.741, 8.232], [7.376, 7.723, 5.31], [5.777, 1.163, 5.74], [7.526, 7.072, 0.624], [10.409, 4.506, 4.206], [8.058, 0.329, 5.96], [7.44, 6.18, 3.243], [10.306, 9.1, 9.635], [5.255, 4.674, 3.908], [4.301, 6.259, 0.437], [4.252, 1.747, 8.587]], "Si": [[4.559, 8.976, 2.638], [6.522, 7.234, 6.635], [10.176, 8.733, 3.742], [4.783, 2.742, 9.753], [2.943, 6.657, 1.297], [6.731, 4.494, 3.355], [8.573, 5.62, 8.235], [9.989, 2.147, 0.286], [7.402, 9.759, 2.204], [0.824, 7.795, 9.48], [4.043, 5.577, 9.323], [9.657, 0.552, 5.967], [2.955, 1.743, 4.491], [5.691, 0.886, 4.151], [7.917, 5.908, 1.604], [3.644, 9.735, 5.415], [2.887, 1.083, 7.856], [1.39, 5.759, 8.229], [2.351, 3.704, 6.452], [5.465, 9.555, 8.284], [0.734, 0.8, 2.56], [9.877, 4.952, 0.028], [0.041, 0.141, 8.862], [4.472, 5.16, 5.255], [0.317, 2.869, 4.537], [7.475, 0.855, 9.768], [7.403, 3.531, 0.326], [6.988, 1.183, 6.833], [7.298, 7.796, 3.708]]}}, "structure_relaxed_by_dft": {"cubic_cell_side_angstrom": 10.408, "positions_angstrom": {"Al": [[3.174, 7.993, 7.463], [2.196, 3.98, 0.449], [10.4, 5.676, 5.613], [2.408, 7.26, 4.344], [3.759, 9.173, 10.056], [0.469, 5.607, 2.823], [6.663, 7.484, 9.669], [3.648, 1.462, 1.86], [8.305, 2.164, 3.041], [2.164, 9.073, 1.749], [8.403, 3.482, 5.985]], "N": [[8.57, 8.702, 3.07], [5.49, 8.758, 9.741], [9.862, 2.261, 5.857], [2.468, 5.02, 9.318], [1.55, 7.453, 8.012], [2.166, 7.966, 0.248], [3.834, 10.0, 1.367], [9.548, 5.605, 1.579], [3.265, 7.771, 2.674], [1.328, 5.034, 6.721], [10.266, 6.142, 9.218], [8.321, 4.551, 9.667], [6.189, 8.504, 2.57], [1.973, 5.372, 1.774], [4.655, 9.882, 4.086], [10.106, 1.903, 3.261], [1.99, 3.045, 4.885], [7.345, 6.84, 8.106], [2.978, 8.301, 5.687], [0.668, 9.498, 2.554], [6.869, 4.505, 1.623], [2.298, 1.16, 3.043], [9.193, 1.216, 9.469], [3.106, 0.795, 5.961], [7.704, 3.456, 4.192], [3.683, 9.749, 8.203], [3.636, 2.766, 0.615], [7.014, 0.79, 3.064], [8.923, 5.161, 6.635], [0.424, 3.561, 0.083], [6.436, 2.237, 10.174], [0.462, 7.098, 4.161], [6.716, 0.294, 8.282]], "O": [[5.673, 8.624, 6.909], [3.126, 5.768, 4.688], [10.162, 10.264, 7.318], [7.354, 2.703, 7.135], [7.583, 10.187, 0.636], [3.974, 4.013, 6.313], [4.51, 1.982, 3.622], [0.59, 1.075, 0.942], [5.093, 4.313, 9.254], [5.569, 6.095, 5.995], [1.604, 0.584, 8.899], [8.579, 2.584, 1.193], [2.139, 2.56, 7.564], [10.24, 9.85, 4.925], [4.23, 6.733, 8.205], [7.385, 7.709, 5.308], [5.768, 1.173, 5.726], [7.522, 7.065, 0.635], [10.4, 4.5, 4.21], [8.043, 0.333, 5.946], [7.439, 6.163, 3.254], [10.28, 9.083, 9.63], [5.244, 4.675, 3.908], [4.295, 6.245, 0.438], [4.252, 1.752, 8.563]], "Si": [[4.558, 8.964, 2.635], [6.521, 7.235, 6.631], [10.174, 8.725, 3.741], [4.778, 2.74, 9.737], [2.94, 6.642, 1.297], [6.719, 4.482, 3.358], [8.56, 5.615, 8.226], [9.977, 2.147, 0.28], [7.402, 9.738, 2.2], [0.819, 7.784, 9.47], [4.044, 5.573, 9.308], [9.644, 0.551, 5.966], [2.957, 1.751, 4.474], [5.693, 0.886, 4.137], [7.907, 5.896, 1.61], [3.643, 9.733, 5.406], [2.882, 1.078, 7.841], [1.393, 5.751, 8.228], [2.342, 3.697, 6.451], [5.45, 9.553, 8.267], [0.738, 0.803, 2.555], [9.867, 4.946, 0.036], [0.03, 0.134, 8.855], [4.467, 5.153, 5.262], [0.32, 2.861, 4.536], [7.466, 0.849, 9.752], [7.383, 3.526, 0.32], [6.974, 1.187, 6.825], [7.297, 7.784, 3.707]]}}, "run_times": ["melt and quench on the learned potential PET-MAD-S 1.6, 6 runs (98 to 103 atoms): 7,453 to 8,297 s each on 4 vCPUs (AMD EPYC).", "r²SCAN+rVV10 relaxation in VASP, 6 runs (98 to 103 atoms): 202 to 392 s each on 16 vCPUs (AMD EPYC, Intel Xeon).", "r²SCAN response to a field in VASP, 4 runs (98 to 103 atoms): 338 to 570 s each on 16 vCPUs (Intel Xeon).", "r²SCAN+rVV10 force constants in VASP, 4 runs (98 to 103 atoms): 331 to 729 s each on 16 vCPUs (AMD EPYC, Intel Xeon).", "r²SCAN+rVV10 elastic constants in VASP, 6 runs (98 to 103 atoms): 512 to 833 s each on 16 vCPUs (AMD EPYC).", "HSE06 levels in VASP, 4 runs (98 to 103 atoms): 71 to 94 s each on 16 vCPUs (Intel Xeon).", "r²SCAN optical spectrum in VASP, 4 runs (98 to 103 atoms): 289 to 490 s each on 16 vCPUs (AMD EPYC, Intel Xeon)."]}